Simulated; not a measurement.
{"film": "amorphous In–Ga–Zn oxide (In:Ga:Zn = 2:1:1)", "defect": "an oxygen vacancy", "method": "Plane-wave PAW DFT in VASP 6.6.1, with the potentials In_d, Ga_d_GW, Zn, O and H, at 450 eV, in a periodic amorphous cell of about 72 metal atoms, made self-consistent at the one k-point (¼, ¼, ¼). Each run begins with a rough one in PBEsol, which in a charged cell gives a BRMIX warning, as it starts from neutral atoms. Every run is a single point at a structure that r²SCAN relaxed in our DFT code, in a cell that a learned potential had quenched. A defect's structure is a minimum from a search about one site. It needn't be the lowest there, nor its charge the stable one. The cell has one defect for about 100 O, and a uniform background cancels any charge. Its O are matched to the perfect film's by the least movement, which also names any vacant site, and a distance from the defect is from the nearest of that site and its H. r²SCAN and LAK are meta-GGAs, and HSE06 is a screened hybrid. A quadrupole coupling, as NMR sees it, is C_Q = eQV_zz/h, where V_zz is the largest principal value in size of the electric field gradient at the nucleus, with the atoms at rest and no spin. η is that tensor's asymmetry, from 0 to 1, and near 1 the sign of C_Q means little. Q is 2.85783 for ²H, −25.58 for ¹⁷O, 772 for ¹¹⁵In, 107 for ⁷¹Ga and 122 for ⁶⁷Zn, in mb (Pyykkö, Mol. Phys. 116, 1328, 2018), the last good to 8%. The cores are frozen, so their polarisation is left out. The atoms described are any H, any hydroxyl's O, the nearest metal to any H on metal and, where electrons are trapped, the nearby metal or pair of metals whose spheres gain most s electrons in r²SCAN. Beside an H, those must also match the metals that hold the electrons in our DFT code. If that leaves no O or no metal, the most changed one is added, which is that within 4 Å whose 1s level the defect moves most, up or down. In, Ga and Zn count as bonded to O within 2.65, 2.35 and 2.5 Å, and to H within 2.45, 2.2 and 2.25, and H to O within 1.3.", "film's_making": "The film is modelled by 8 cubic, periodic and stoichiometric cells of 171 atoms, with no surface and no hydrogen of their own. A learned potential cooled each from a melt, at 10 K/ps from 1,900 to 700 K, at no pressure. r²SCAN relaxed the cells to zero pressure, though a cube keeps a shear stress of about 1 GPa, and aged them: it put a vacancy (neutral, and +2) or a proton at each O, or a hydride beside each metal atom, relaxed, undid that and relaxed again, and kept any form that was over 0.04 eV lower with no O–O or metal–metal bond. A wider search can still find lower ones. A sputtered or ALD film isn't made so, and its structure may differ.", "known_errors": "Against PySCF's r²SCAN with all electrons in 11 small molecules, the gradients at In, Ga and Zn were on average 10 to 12% too small with the usual potentials, and 2 to 4% with semicore ones, which free the next s and p shells. With either they were about 4% too small at O, and 3% too large at H. In four cells of amorphous InGaZnO₄, semicore potentials raised In's by 10%, Ga's by 9% and Zn's by 4%. No value here is corrected for that. In five defects' cells with the usual potentials, a cutoff of 600 eV or four k-points moved an element's in r²SCAN by under 1% on average. No larger cell was tried, and no second code has repeated a film.", "lab_check": "Against seven measured couplings of Zn, Ga and O in crystalline oxides and hydroxides, r²SCAN's median miss was 20%, which misses our bar of 15%, LAK's 20% and HSE06's 18%. r²SCAN's were 20 to 26% too small at three Ga, 43% at the one Zn, and up to 17% too large at three O. With semicore potentials, which we tried afterwards, its median miss was 18%. We found none at In or H, or in a film.", "series": "Quadrupole couplings: oxygen vacancies in amorphous In–Ga–Zn oxide (In:Ga:Zn = 2:1:1)", "cell": {"name": "cell 3, site 80", "atoms_with_no_defect": "In36 Ga18 Zn18 O99", "side_Å": 13.0, "film's_density_g/cm³": 6.1}, "charge": "0", "metals_about_the_vacant_site_in_the_perfect_film": "In2Ga", "atoms_within_4_Å_of_the_defect_or_described_below,_by_their_numbers_in_this_cell,_xyz_in_Å": "the vacant site: 0.00 0.00 0.00; In 24: 0.05 0.19 1.61; In 35: -0.86 -0.91 -1.23; O 94: 0.09 1.25 -2.31; In 6: 1.27 2.24 -0.78; O 90: 2.57 0.60 -0.66; Ga 52: 2.41 -1.17 -0.94; O 99: 0.87 2.43 1.33; O 133: 1.17 -1.50 -2.24; O 105: -0.74 -1.80 2.32; O 123: -0.64 -3.06 0.00; O 77: -2.52 0.51 -1.97; O 100: 1.88 -0.19 2.74; O 113: 2.38 -2.30 0.45; Ga 48: -1.57 2.04 -2.21; O 103: -1.08 3.21 -0.82; O 157: -1.00 1.24 3.11; In 22: 0.80 -3.16 1.65; O 158: -1.38 -2.27 -2.73; O 166: -3.22 1.65 1.31", "nuclei": [{"nucleus": "¹⁷O of atom 94", "is": "the most changed O within 4 Å", "neighbours_(and_how_many_O_each_metal_has)": "Ga at 1.84 Å (4 O), Zn at 1.92 Å (4 O), In at 2.17 Å (6 O), In at 2.59 Å (5 O)", "from_the_defect_Å": 2.63, "in_the_perfect_film": "Ga at 1.80 Å (4 O), Zn at 1.88 Å (4 O), In at 2.17 Å (6 O)", "moved_from_there_Å": 0.21, "in_the_perfect_film_in_r²SCAN": {"C_Q_MHz": 3.85, "η": 0.33}, "C_Q_MHz": {"r²SCAN": -2.23, "LAK": -2.18, "HSE06": -2.27}, "η": {"r²SCAN": 0.82, "LAK": 0.79, "HSE06": 0.83}}, {"nucleus": "¹¹⁵In of atom 35", "is": "a metal with a share of the trapped electrons", "neighbours": "O at 2.09, 2.31, 2.34, 2.48 and 2.59 Å; nearest metal In at 3.18 Å", "from_the_defect_Å": 1.75, "in_the_perfect_film": "O at 2.06, 2.14, 2.15, 2.26, 2.36 and 2.61 Å; nearest metal Ga at 3.06 Å", "moved_from_there_Å": 0.56, "s_electrons_gained_in_r²SCAN": 0.12, "in_the_perfect_film_in_r²SCAN": {"C_Q_MHz": 305, "η": 0.7}, "C_Q_MHz": {"r²SCAN": -372, "LAK": -381, "HSE06": -393}, "η": {"r²SCAN": 0.46, "LAK": 0.44, "HSE06": 0.45}}, {"nucleus": "¹¹⁵In of atom 24", "is": "a metal with a share of the trapped electrons", "neighbours": "O at 2.11, 2.18, 2.26 and 2.40 Å; nearest metal In at 3.18 Å", "from_the_defect_Å": 1.63, "in_the_perfect_film": "O at 2.07, 2.09, 2.12, 2.12 and 2.26 Å; nearest metal Ga at 3.18 Å", "moved_from_there_Å": 0.57, "s_electrons_gained_in_r²SCAN": 0.09, "in_the_perfect_film_in_r²SCAN": {"C_Q_MHz": -71, "η": 0.38}, "C_Q_MHz": {"r²SCAN": -190, "LAK": -205, "HSE06": -203}, "η": {"r²SCAN": 0.28, "LAK": 0.26, "HSE06": 0.27}}], "other_atoms_within_4_Å": {"columns": "the atom (and its neighbours), its distance from the defect in Å, C_Q in MHz in the perfect film in r²SCAN, the same here in r²SCAN, LAK and HSE06, and η here in r²SCAN", "rows": ["In 6 (6 O) 2.69 -93 -131 -130 -138 0.26", "O 90 (InGa2) 2.72 3.36 4.67 4.33 4.93 0.46", "Ga 52 (4 O) 2.84 17.3 31.3 31.5 32.2 0.33", "O 99 (In4) 2.90 2.61 3.76 3.41 4.02 0.69", "O 133 (In3Ga) 2.94 4.81 3.94 3.65 4.16 0.18", "O 105 (In4, was In3) 3.02 4.53 -1.74 -1.64 1.86 0.96", "O 123 (In4) 3.12 2.45 1.83 1.78 1.88 0.76", "O 77 (In2Ga) 3.24 5.76 5.65 5.14 5.96 0.37", "O 100 (InGaZn) 3.33 5.70 5.70 5.28 5.94 0.41", "O 113 (In2Ga) 3.34 5.61 6.01 5.63 6.28 0.51", "Ga 48 (4 O) 3.39 21.5 24.9 24.8 25.7 0.24", "O 103 (In2Ga2) 3.49 -2.53 -2.63 -2.58 -2.63 0.57", "O 157 (In3) 3.49 2.83 4.28 3.91 4.52 0.29", "In 22 (6 O) 3.65 -254 -233 -233 -246 0.84", "O 158 (In2Ga) 3.81 4.13 4.59 4.20 4.84 0.11", "O 166 (In3) 3.85 3.80 3.56 3.26 3.78 0.82"]}, "run_times": ["r²SCAN ground state, with core levels and field gradients, in VASP, 2 runs (170 to 171 atoms): 623 to 674 s each on 16 vCPUs (AMD EPYC, Intel Xeon).", "LAK ground state, with core levels and field gradients, in VASP (170 atoms): 811 s on 16 vCPUs (Intel Xeon).", "HSE06 ground state, with core levels and field gradients, in VASP (170 atoms): 2,510 s on 16 vCPUs (Intel Xeon)."]}